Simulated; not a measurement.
{"formula": "TiCu2P", "space_group": "I4_1/amd", "property": "core-level shift in X-ray photoemission", "of": {"line": "Cu 2p", "reference": "copper, in space group 225"}, "method": {"name": "r²SCAN without spin–orbit coupling, with a core electron lifted to the Fermi level on one atom in a supercell of 144 atoms, and the valence electrons relaxed (ΔSCF). Our own script subtracts the reference crystal's result", "program": "VASP 6.6.1", "known_error": "In our tests on 43 lines of metals it missed the measured shifts by 0.3 eV on average, and Pd's and Pt's in intermetallics were about 0.6 too high."}, "notes": ["The sites of Cu are numbered as the structure lists them, and a value without a site is the mean over its atoms.", "A positive shift is a higher binding energy than the reference's. The initial-state part is from the level's depth in the ground state, and the screening part is positive where the hole is screened less well than in the reference. Satellites, vibrations and surfaces are left out.", "The level's depth is from the crystal's own cell, and the screening part from two runs of the supercell with the same settings, with the hole and without. There the hole's atom is a species of its own, and the others may have softer PAW files.", "The reference was calculated at its measured structure."], "structure": {"origin_choice": 2, "cell": {"a": 3.499, "c": 33.213}, "sites": [["Ti", "8e", 0, 0.25, 0.097], ["Cu", "8e", 0, 0.25, 0.2797], ["Cu", "8e", 0, 0.25, 0.7773], ["P", "8e", 0, 0.25, 0.172]], "relaxed_in": "r²SCAN", "starting_structure": "a calculated one from the Materials Project"}, "values": {"binding_energy_from_the_fermi_level_eV": 933.2, "binding_energy_shift_eV": 0.5, "initial_state_part_eV": 0.51, "screening_part_eV": -0.01, "binding_energy_from_the_fermi_level_by_site_eV": {"Cu1": 933.21, "Cu2": 933.2}, "binding_energy_shift_by_site_eV": {"Cu1": 0.51, "Cu2": 0.5}, "initial_state_part_by_site_eV": {"Cu1": 0.5, "Cu2": 0.53}, "screening_part_by_site_eV": {"Cu1": 0.02, "Cu2": -0.03}, "counted_from": "the Fermi level", "reference_counted_from": "the Fermi level"}, "ground_state": {"method": "r²SCAN", "program": "our DFT code", "energy_above_hull_meV_per_atom": 27, "magnetic_order": "none"}, "run_times": {"this_property": ["VASP, r²SCAN ground state with its core levels, 2 runs: 18 s (1 atom, 26×26×26 k-mesh) and 3.5 min (16 atoms, 400 k-points) on 16 vCPUs (AMD EPYC).", "VASP, r²SCAN ΔSCF core-level binding energy from a ground state and a core-hole run, 3 runs: from 3.9 min (27 atoms, 4×4×4 k-mesh) to 2.3 h (144 atoms, 3×3×3 k-mesh) on 16 vCPUs, summing to 4.5 h.", "Together these used 74 vCPU-hours.", "Its runs, timed or not, include those on its reference."]}}